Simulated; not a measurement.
{"series": "Guests on sites of Rh at the coherent twin boundary on (1 1 1) in fcc Rh", "what_changes": "the guest", "about": "These values are gathered from the members' own records, and the series may have further members that aren't given here. A pair of members is compared in the methods that have both. The methods disagree on it if two put it in opposite orders, each by more than any stated margin, and it's otherwise too close to tell if one is within that margin. Signs are counted likewise. A percentage is null where the mean size is within the margin. Agreement between methods doesn't show that they're right.", "quantities": [{"quantity": "the segregation energy on the site nearest the fault's middle, in eV", "methods_and_checks": [{"for": ["a vacancy of Rh"], "about": "Each energy is against a site far from the fault, and is negative where the fault binds the guest. r²SCAN relaxed a member in our DFT code, with plane waves and PAW, and any other functional is a single point on that structure, scaled to its own volume but for HSE06 and TASK. These segregation energies haven't been checked against measurements."}, {"for": ["Li on a site of Rh", "Be on a site of Rh", "Mg on a site of Rh", "Al on a site of Rh", "Si on a site of Rh", "P on a site of Rh", "S on a site of Rh", "Ca on a site of Rh", "Sc on a site of Rh", "Ti on a site of Rh", "V on a site of Rh", "Cr on a site of Rh", "Mn on a site of Rh", "Co on a site of Rh", "Ni on a site of Rh", "Cu on a site of Rh", "Zn on a site of Rh", "Ga on a site of Rh", "Ge on a site of Rh", "As on a site of Rh", "Se on a site of Rh", "Y on a site of Rh", "Zr on a site of Rh", "Nb on a site of Rh", "Mo on a site of Rh", "Ru on a site of Rh", "Pd on a site of Rh", "Ag on a site of Rh", "Cd on a site of Rh", "In on a site of Rh", "Sn on a site of Rh", "Sb on a site of Rh", "Te on a site of Rh", "La on a site of Rh", "Hf on a site of Rh", "Ta on a site of Rh", "W on a site of Rh", "Re on a site of Rh", "Os on a site of Rh", "Ir on a site of Rh", "Pt on a site of Rh", "Au on a site of Rh", "Pb on a site of Rh", "Bi on a site of Rh"], "about": "Each energy is against a site far from the fault, and is negative where the fault binds the guest. r²SCAN relaxed a member in our DFT code, with plane waves and PAW, and any other functional is a single point on that structure, scaled to its own volume but for HSE06 and TASK. No segregation energy has been checked directly. The changes that they imply in an intrinsic fault's energy missed their check against four measured alloys of Cu and Ag, with 5 to 10% of solute: all fell, as measured, but the median error was 75% (8 mJ/m²), and the three of Cu fell too far."}], "members": [{"member": "a vacancy of Rh", "r2SCAN": -0.138, "PBEsol": -0.149, "RPBE": -0.13}, {"member": "Li on a site of Rh", "r2SCAN": -0.123, "PBEsol": -0.135, "RPBE": -0.115}, {"member": "Be on a site of Rh", "r2SCAN": -0.092, "PBEsol": -0.108, "RPBE": -0.088}, {"member": "Mg on a site of Rh", "r2SCAN": -0.09, "PBEsol": -0.099, "RPBE": -0.083}, {"member": "Al on a site of Rh", "r2SCAN": -0.068, "PBEsol": -0.079, "RPBE": -0.064}, {"member": "Si on a site of Rh", "r2SCAN": -0.057, "PBEsol": -0.069, "RPBE": -0.057}, {"member": "P on a site of Rh", "r2SCAN": -0.067, "PBEsol": -0.08, "RPBE": -0.07}, {"member": "S on a site of Rh", "note": "The guest lies 0.58 Å off its site at the reference, and not every direction was tried at each site. ", "r2SCAN": -0.094, "PBEsol": -0.104, "RPBE": -0.089}, {"member": "Ca on a site of Rh", "r2SCAN": -0.087, "PBEsol": -0.085, "RPBE": -0.076}, {"member": "Sc on a site of Rh", "r2SCAN": -0.064, "PBEsol": -0.071, "RPBE": -0.06}, {"member": "Ti on a site of Rh", "r2SCAN": -0.056, "PBEsol": -0.068, "RPBE": -0.056}, {"member": "V on a site of Rh", "r2SCAN": -0.064, "PBEsol": -0.074, "RPBE": -0.062}, {"member": "Cr on a site of Rh", "note": "In PBEsol the largest moments at the main sites are 1.14, 0.75 and 1.07 μB, unlike r²SCAN's, so its energies are of another magnetic state.", "r2SCAN": -0.006, "PBEsol": -0.056, "RPBE": -0.022}, {"member": "Mn on a site of Rh", "note": "In PBEsol the largest moments at the main sites are 2.81, 2.87 and 2.82 μB, unlike r²SCAN's, so its energies are of another magnetic state.", "r2SCAN": -0.048, "PBEsol": -0.031, "RPBE": -0.032}, {"member": "Co on a site of Rh", "r2SCAN": -0.054, "PBEsol": -0.061, "RPBE": -0.056}, {"member": "Ni on a site of Rh", "note": "In PBEsol the largest moments at the main sites are 0, 0 and 0 μB, unlike r²SCAN's, so its energies are of another magnetic state. In RPBE the largest moments at the main sites are 0, 0 and 0 μB, unlike r²SCAN's, so its energies are of another magnetic state.", "r2SCAN": -0.031, "PBEsol": -0.051, "RPBE": -0.041}, {"member": "Cu on a site of Rh", "r2SCAN": -0.076, "PBEsol": -0.082, "RPBE": -0.071}, {"member": "Zn on a site of Rh", "r2SCAN": -0.079, "PBEsol": -0.089, "RPBE": -0.075}, {"member": "Ga on a site of Rh", "r2SCAN": -0.064, "PBEsol": -0.076, "RPBE": -0.061}, {"member": "Ge on a site of Rh", "r2SCAN": -0.055, "PBEsol": -0.066, "RPBE": -0.054}, {"member": "As on a site of Rh", "r2SCAN": -0.063, "PBEsol": -0.074, "RPBE": -0.067}, {"member": "Se on a site of Rh", "r2SCAN": -0.093, "PBEsol": -0.103, "RPBE": -0.094}, {"member": "Y on a site of Rh", "r2SCAN": -0.06, "PBEsol": -0.058, "RPBE": -0.051}, {"member": "Zr on a site of Rh", "r2SCAN": -0.048, "PBEsol": -0.053, "RPBE": -0.045}, {"member": "Nb on a site of Rh", "r2SCAN": -0.055, "PBEsol": -0.061, "RPBE": -0.053}, {"member": "Mo on a site of Rh", "r2SCAN": -0.073, "PBEsol": -0.071, "RPBE": -0.065}, {"member": "Ru on a site of Rh", "r2SCAN": -0.035, "PBEsol": -0.029, "RPBE": -0.027}, {"member": "Pd on a site of Rh", "note": "r²SCAN in VASP gave no result, as its run crashed, or ran out of time or memory.", "r2SCAN": -0.02, "PBEsol": -0.016, "RPBE": -0.017}, {"member": "Ag on a site of Rh", "r2SCAN": -0.064, "PBEsol": -0.059, "RPBE": -0.056}, {"member": "Cd on a site of Rh", "r2SCAN": -0.07, "PBEsol": -0.071, "RPBE": -0.063}, {"member": "In on a site of Rh", "r2SCAN": -0.056, "PBEsol": -0.061, "RPBE": -0.051}, {"member": "Sn on a site of Rh", "r2SCAN": -0.043, "PBEsol": -0.049, "RPBE": -0.04}, {"member": "Sb on a site of Rh", "r2SCAN": -0.035, "PBEsol": -0.04, "RPBE": -0.035}, {"member": "Te on a site of Rh", "r2SCAN": -0.038, "PBEsol": -0.041, "RPBE": -0.041}, {"member": "La on a site of Rh", "r2SCAN": -0.047, "PBEsol": -0.031, "RPBE": -0.035}, {"member": "Hf on a site of Rh", "r2SCAN": -0.042, "PBEsol": -0.047, "RPBE": -0.039}, {"member": "Ta on a site of Rh", "r2SCAN": -0.043, "PBEsol": -0.05, "RPBE": -0.041}, {"member": "W on a site of Rh", "r2SCAN": -0.059, "PBEsol": -0.06, "RPBE": -0.053}, {"member": "Re on a site of Rh", "r2SCAN": -0.069, "PBEsol": -0.061, "RPBE": -0.057}, {"member": "Os on a site of Rh", "r2SCAN": -0.044, "PBEsol": -0.033, "RPBE": -0.033}, {"member": "Ir on a site of Rh", "r2SCAN": 0.008, "PBEsol": 0.011, "RPBE": 0.009}, {"member": "Pt on a site of Rh", "r2SCAN": 0.019, "PBEsol": 0.023, "RPBE": 0.019}, {"member": "Au on a site of Rh", "r2SCAN": -0.022, "PBEsol": -0.015, "RPBE": -0.018}, {"member": "Pb on a site of Rh", "r2SCAN": -0.038, "PBEsol": -0.039, "RPBE": -0.034}, {"member": "Bi on a site of Rh", "r2SCAN": -0.036, "PBEsol": -0.037, "RPBE": -0.034}], "agreement": {"margin": 0.01, "all methods": {"on_each_member's_sign": {"agree": 43, "disagree": 0, "too_close_to_tell": 2}, "on_each_pair's_order": {"agree": 672, "disagree": 13, "too_close_to_tell": 305}}, "PBEsol against r2SCAN": {"on_each_member's_sign": {"agree": 43, "disagree": 0, "too_close_to_tell": 2}, "on_each_pair's_order": {"agree": 685, "disagree": 13, "too_close_to_tell": 292}, "mean_difference": -0.00487, "mean_absolute_difference_as_percent_of_the_mean_size": 15.2, "mean_absolute_difference_in_changes_between_members_as_percent_of_their_mean_size": 34.5}, "RPBE against r2SCAN": {"on_each_member's_sign": {"agree": 43, "disagree": 0, "too_close_to_tell": 2}, "on_each_pair's_order": {"agree": 709, "disagree": 0, "too_close_to_tell": 281}, "mean_difference": 0.00347, "mean_absolute_difference_as_percent_of_the_mean_size": 9.0, "mean_absolute_difference_in_changes_between_members_as_percent_of_their_mean_size": 19.1}}}, {"quantity": "the segregation energy on the next site, 2.2 Å from the fault's middle, in eV", "methods_and_checks": [{"for": ["a vacancy of Rh"], "about": "Each energy is against a site far from the fault, and is negative where the fault binds the guest. r²SCAN relaxed a member in our DFT code, with plane waves and PAW, and any other functional is a single point on that structure, scaled to its own volume but for HSE06 and TASK. These segregation energies haven't been checked against measurements."}, {"for": ["Li on a site of Rh", "Be on a site of Rh", "Mg on a site of Rh", "Al on a site of Rh", "Si on a site of Rh", "P on a site of Rh", "S on a site of Rh", "Ca on a site of Rh", "Sc on a site of Rh", "Ti on a site of Rh", "V on a site of Rh", "Cr on a site of Rh", "Mn on a site of Rh", "Co on a site of Rh", "Ni on a site of Rh", "Cu on a site of Rh", "Zn on a site of Rh", "Ga on a site of Rh", "Ge on a site of Rh", "As on a site of Rh", "Se on a site of Rh", "Y on a site of Rh", "Zr on a site of Rh", "Nb on a site of Rh", "Mo on a site of Rh", "Ru on a site of Rh", "Pd on a site of Rh", "Ag on a site of Rh", "Cd on a site of Rh", "In on a site of Rh", "Sn on a site of Rh", "Sb on a site of Rh", "Te on a site of Rh", "La on a site of Rh", "Hf on a site of Rh", "Ta on a site of Rh", "W on a site of Rh", "Re on a site of Rh", "Os on a site of Rh", "Ir on a site of Rh", "Pt on a site of Rh", "Au on a site of Rh", "Pb on a site of Rh", "Bi on a site of Rh"], "about": "Each energy is against a site far from the fault, and is negative where the fault binds the guest. r²SCAN relaxed a member in our DFT code, with plane waves and PAW, and any other functional is a single point on that structure, scaled to its own volume but for HSE06 and TASK. No segregation energy has been checked directly. The changes that they imply in an intrinsic fault's energy missed their check against four measured alloys of Cu and Ag, with 5 to 10% of solute: all fell, as measured, but the median error was 75% (8 mJ/m²), and the three of Cu fell too far."}], "members": [{"member": "a vacancy of Rh", "r2SCAN": -0.108, "PBEsol": -0.093, "RPBE": -0.086}, {"member": "Li on a site of Rh", "r2SCAN": -0.096, "PBEsol": -0.08, "RPBE": -0.074}, {"member": "Be on a site of Rh", "r2SCAN": -0.089, "PBEsol": -0.077, "RPBE": -0.073}, {"member": "Mg on a site of Rh", "r2SCAN": -0.091, "PBEsol": -0.074, "RPBE": -0.069}, {"member": "Al on a site of Rh", "r2SCAN": -0.084, "PBEsol": -0.072, "RPBE": -0.067}, {"member": "Si on a site of Rh", "r2SCAN": -0.073, "PBEsol": -0.066, "RPBE": -0.06}, {"member": "P on a site of Rh", "r2SCAN": -0.071, "PBEsol": -0.06, "RPBE": -0.064}, {"member": "S on a site of Rh", "note": "The guest lies 0.58 Å off its site at the reference, and not every direction was tried at each site. ", "r2SCAN": -0.062, "PBEsol": -0.061, "RPBE": -0.052}, {"member": "Ca on a site of Rh", "r2SCAN": -0.123, "PBEsol": -0.104, "RPBE": -0.095}, {"member": "Sc on a site of Rh", "r2SCAN": -0.132, "PBEsol": -0.115, "RPBE": -0.106}, {"member": "Ti on a site of Rh", "r2SCAN": -0.124, "PBEsol": -0.112, "RPBE": -0.102}, {"member": "V on a site of Rh", "r2SCAN": -0.106, "PBEsol": -0.095, "RPBE": -0.087}, {"member": "Cr on a site of Rh", "note": "In PBEsol the largest moments at the main sites are 1.14, 0.75 and 1.07 μB, unlike r²SCAN's, so its energies are of another magnetic state.", "r2SCAN": -0.068, "PBEsol": -0.069, "RPBE": -0.058}, {"member": "Mn on a site of Rh", "note": "In PBEsol the largest moments at the main sites are 2.81, 2.87 and 2.82 μB, unlike r²SCAN's, so its energies are of another magnetic state.", "r2SCAN": -0.066, "PBEsol": -0.054, "RPBE": -0.051}, {"member": "Co on a site of Rh", "r2SCAN": -0.055, "PBEsol": -0.034, "RPBE": -0.039}, {"member": "Ni on a site of Rh", "note": "In PBEsol the largest moments at the main sites are 0, 0 and 0 μB, unlike r²SCAN's, so its energies are of another magnetic state. In RPBE the largest moments at the main sites are 0, 0 and 0 μB, unlike r²SCAN's, so its energies are of another magnetic state.", "r2SCAN": -0.036, "PBEsol": -0.017, "RPBE": -0.017}, {"member": "Cu on a site of Rh", "r2SCAN": -0.043, "PBEsol": -0.034, "RPBE": -0.032}, {"member": "Zn on a site of Rh", "r2SCAN": -0.066, "PBEsol": -0.054, "RPBE": -0.05}, {"member": "Ga on a site of Rh", "r2SCAN": -0.066, "PBEsol": -0.056, "RPBE": -0.052}, {"member": "Ge on a site of Rh", "r2SCAN": -0.059, "PBEsol": -0.053, "RPBE": -0.048}, {"member": "As on a site of Rh", "r2SCAN": -0.051, "PBEsol": -0.05, "RPBE": -0.045}, {"member": "Se on a site of Rh", "r2SCAN": -0.05, "PBEsol": -0.053, "RPBE": -0.047}, {"member": "Y on a site of Rh", "r2SCAN": -0.147, "PBEsol": -0.127, "RPBE": -0.118}, {"member": "Zr on a site of Rh", "r2SCAN": -0.146, "PBEsol": -0.131, "RPBE": -0.12}, {"member": "Nb on a site of Rh", "r2SCAN": -0.13, "PBEsol": -0.119, "RPBE": -0.108}, {"member": "Mo on a site of Rh", "r2SCAN": -0.104, "PBEsol": -0.095, "RPBE": -0.085}, {"member": "Ru on a site of Rh", "r2SCAN": -0.028, "PBEsol": -0.025, "RPBE": -0.023}, {"member": "Pd on a site of Rh", "note": "r²SCAN in VASP gave no result, as its run crashed, or ran out of time or memory.", "r2SCAN": 0.006, "PBEsol": 0.007, "RPBE": 0.005}, {"member": "Ag on a site of Rh", "r2SCAN": -0.017, "PBEsol": -0.009, "RPBE": -0.011}, {"member": "Cd on a site of Rh", "r2SCAN": -0.045, "PBEsol": -0.032, "RPBE": -0.032}, {"member": "In on a site of Rh", "r2SCAN": -0.057, "PBEsol": -0.044, "RPBE": -0.042}, {"member": "Sn on a site of Rh", "r2SCAN": -0.058, "PBEsol": -0.049, "RPBE": -0.045}, {"member": "Sb on a site of Rh", "r2SCAN": -0.055, "PBEsol": -0.049, "RPBE": -0.044}, {"member": "Te on a site of Rh", "r2SCAN": -0.05, "PBEsol": -0.05, "RPBE": -0.043}, {"member": "La on a site of Rh", "r2SCAN": -0.155, "PBEsol": -0.14, "RPBE": -0.131}, {"member": "Hf on a site of Rh", "r2SCAN": -0.138, "PBEsol": -0.123, "RPBE": -0.113}, {"member": "Ta on a site of Rh", "r2SCAN": -0.127, "PBEsol": -0.116, "RPBE": -0.105}, {"member": "W on a site of Rh", "r2SCAN": -0.106, "PBEsol": -0.098, "RPBE": -0.088}, {"member": "Re on a site of Rh", "r2SCAN": -0.075, "PBEsol": -0.069, "RPBE": -0.062}, {"member": "Os on a site of Rh", "r2SCAN": -0.036, "PBEsol": -0.033, "RPBE": -0.029}, {"member": "Ir on a site of Rh", "r2SCAN": 0.002, "PBEsol": 0.0, "RPBE": 0.001}, {"member": "Pt on a site of Rh", "r2SCAN": 0.022, "PBEsol": 0.019, "RPBE": 0.017}, {"member": "Au on a site of Rh", "r2SCAN": 0.014, "PBEsol": 0.015, "RPBE": 0.012}, {"member": "Pb on a site of Rh", "r2SCAN": -0.043, "PBEsol": -0.035, "RPBE": -0.033}, {"member": "Bi on a site of Rh", "r2SCAN": -0.047, "PBEsol": -0.042, "RPBE": -0.039}], "agreement": {"margin": 0.01, "all methods": {"on_each_member's_sign": {"agree": 42, "disagree": 0, "too_close_to_tell": 3}, "on_each_pair's_order": {"agree": 799, "disagree": 0, "too_close_to_tell": 191}}, "PBEsol against r2SCAN": {"on_each_member's_sign": {"agree": 42, "disagree": 0, "too_close_to_tell": 3}, "on_each_pair's_order": {"agree": 808, "disagree": 0, "too_close_to_tell": 182}, "mean_difference": 0.00913, "mean_absolute_difference_as_percent_of_the_mean_size": 12.9, "mean_absolute_difference_in_changes_between_members_as_percent_of_their_mean_size": 14.9}, "RPBE against r2SCAN": {"on_each_member's_sign": {"agree": 43, "disagree": 0, "too_close_to_tell": 2}, "on_each_pair's_order": {"agree": 808, "disagree": 0, "too_close_to_tell": 182}, "mean_difference": 0.014, "mean_absolute_difference_as_percent_of_the_mean_size": 19.4, "mean_absolute_difference_in_changes_between_members_as_percent_of_their_mean_size": 19.2}}}]}